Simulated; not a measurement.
{"material": "amorphous Al₀.₈Si₀.₂O₁.₆ on monolayer WSe₂", "family": "amorphous insulators on monolayer channels", "design": {"channel": "WSe2", "host": "Al", "guest": "Si", "share": 0.2, "nitrogen": 0}, "what": "one periodic stack of amorphous Al₀.₈Si₀.₂O₁.₆ and monolayer WSe₂, with two interfaces", "formula": "Al44W12H8O92Se24Si11", "method": "A stack is periodic, with one perfect trigonal prismatic sheet of 12 formula units between the two faces of a film of the insulator. The film was melted and quenched alone by the learned potential PET-MAD, with every mass set to 25 u, and four hydrogens on each face, which extra anions balance (two H₂O in an oxide). Restraints kept it within 21 Å, the anions apart, and each hydrogen on an anion near its face. That potential, with D3's dispersion, laid the sheet on the film and set the stack's height. Then r²SCAN+rVV10 relaxed its atoms for up to about eight steps at Γ, and r²SCAN at one other k-point lined up the sheet and the film's middle by the potentials at their atoms. The insulator's edges are medians over 6 cells of the glass alone, which PET-MAD quenched and r²SCAN relaxed. They are from PBE0 with 1/ε∞ of exact exchange, in one snapshot of PET-MAD's zero-point and 300 K vibrations. The sheet is cut from the 2H crystal, as r²SCAN+rVV10 relaxes that. Its edges are the free sheet's in HSE06, each moved as spin–orbit coupling moves r²SCAN's. The code is our DFT code, but for the crystal, the spin–orbit shifts and the glass's ε∞, which are VASP's.", "check_against_measurements": {"summary": "This method failed its check, against 20 barriers for holes by photoemission on MoS₂ and WS₂ of one or more layers. A change of insulator was 1.31 eV off (root mean square), where 0.5 was allowed and predicting no change gives 1.28. The values were 1.0 eV off, and the worst, one each of TiO₂ and ZnO, 2.5 eV. Three changes of channel on silica were 0.95 eV off, against 0.57. Six conduction edges by internal photoemission were from 0.4 eV too low to 1.4 eV too high. These figures are from before hydrogen was tethered to the anions in the melt. The channel's gap, which the barrier for electrons subtracts, is unchecked, as are the density, the permittivity and the bonds.", "properties": {}}, "caveats": ["The barriers rest on the dipoles of the film's faces, which the potential and the assumed amount of hydrogen set, and the standard errors leave that out. The potential feels no long-range field, and nothing keeps a film unpolarised. So a stack's barriers are for the film's middle, between faces whose own can differ by 2 eV. An insulator that is grown on a sheet may meet it quite differently, and its screening of the sheet's gap isn't included.", "A stack has a gap if r²SCAN gives it over 0.3 eV at its one k-point. The others are averaged in, and the mean is unsound if they are the majority.", "By our own rule, a cell is partly crystallised if its cations' strongest Bragg peak is over half a perfect crystal's. Glassy ones have 0.15 to 0.4 of it, and some lie between.", "The hybrid's gaps of these glasses can miss those of real films by about 2 eV either way. Silica's is 9.9 eV against a measured 8.9 (Afanas'ev and Stesmans, 2000).", "The quick quench leaves defects in some films, such as molecules of water, or silicon with under four anions."], "this_stack": {"electron_barrier_ev": 2.382, "hole_barrier_ev": 3.388, "r2scan_gap_at_one_k_point_ev": 2.259}, "mean_of_all_stacks": {"electron_barrier_ev": 1.644, "hole_barrier_ev": 4.126, "percent_with_a_gap": 100.0}, "partly_crystallised": false, "strongest_bragg_peak_of_the_cations": 0.285, "closest_pair_across_without_hydrogen": {"atoms": "Se–O", "angstrom": 2.96}, "hydrogens_on_no_anion": 0, "oxygens_with_two_or_more_hydrogens": 0, "silicons_with_under_four_anions": 0, "quench_ps": 14.1, "structure_from_learned_potential": {"lattice_angstrom": [[11.424, 0.0, 0.0], [-5.712, 9.894, 0.0], [0.0, 0.0, 27.245]], "sites_fractional": [["W", 0.1607, 0.6688, 0.0512], ["Se", 0.8277, 0.3348, 0.9908], ["Se", 0.8276, 0.3345, 0.1131], ["W", 0.3271, 0.0011, 0.0514], ["Se", 0.9938, 0.6678, 0.9905], ["Se", 0.9949, 0.6684, 0.1129], ["W", 0.1599, 0.1673, 0.0515], ["Se", 0.8278, 0.8347, 0.9907], ["Se", 0.8278, 0.835, 0.113], ["W", 0.3289, 0.5025, 0.0519], ["Se", 0.9941, 0.1676, 0.9905], ["Se", 0.9942, 0.1676, 0.1129], ["W", 0.4949, 0.8349, 0.0514], ["Se", 0.1613, 0.5009, 0.9907], ["Se", 0.1609, 0.5017, 0.1116], ["W", 0.4945, 0.3351, 0.0518], ["Se", 0.1602, 0.0008, 0.9907], ["Se", 0.1609, 0.0015, 0.1127], ["W", 0.6611, 0.6688, 0.0519], ["Se", 0.3276, 0.3357, 0.9914], ["Se", 0.3263, 0.3332, 0.1121], ["W", 0.8274, 0.0012, 0.0518], ["Se", 0.4947, 0.668, 0.9905], ["Se", 0.4948, 0.6691, 0.1131], ["W", 0.6619, 0.1681, 0.052], ["Se", 0.328, 0.835, 0.9901], ["Se", 0.3279, 0.8356, 0.1116], ["W", 0.8281, 0.5014, 0.052], ["Se", 0.4957, 0.1683, 0.9914], ["Se", 0.4939, 0.1678, 0.1127], ["W", 0.9939, 0.8342, 0.0518], ["Se", 0.6611, 0.5015, 0.9909], ["Se", 0.6611, 0.5016, 0.1128], ["W", 0.9931, 0.3336, 0.0517], ["Se", 0.6616, 0.0017, 0.9906], ["Se", 0.6608, 0.0012, 0.1129], ["O", 0.7018, 0.7626, 0.7309], ["O", 0.4263, 0.5219, 0.8582], ["O", 0.2805, 0.5092, 0.7913], ["Al", 0.9116, 0.8806, 0.52], ["O", 0.9211, 0.136, 0.3904], ["Al", 0.948, 0.4615, 0.4011], ["O", 0.8257, 0.7835, 0.8466], ["O", 0.7185, 0.9373, 0.6421], ["O", 0.3147, 0.3354, 0.378], ["O", 0.1071, 0.0218, 0.8513], ["Al", 0.6353, 0.6216, 0.5249], ["O", 0.093, 0.7834, 0.812], ["O", 0.7754, 0.8708, 0.3951], ["O", 0.4136, 0.6774, 0.2574], ["Al", 0.7311, 0.0929, 0.2671], ["O", 0.3073, 0.2499, 0.8111], ["O", 0.6628, 0.694, 0.5847], ["Al", 0.2789, 0.8641, 0.8222], ["O", 0.4657, 0.515, 0.5436], ["O", 0.9005, 0.7202, 0.5403], ["O", 0.5458, 0.0997, 0.4054], ["Al", 0.3463, 0.2927, 0.2479], ["Al", 0.7834, 0.8457, 0.6119], ["Al", 0.1555, 0.4027, 0.6417], ["Si", 0.6731, 0.4374, 0.6477], ["Al", 0.9719, 0.6732, 0.4378], ["O", 0.1733, 0.4183, 0.7035], ["O", 0.4925, 0.4978, 0.7543], ["Al", 0.8373, 0.1187, 0.6608], ["O", 0.6317, 0.1606, 0.2454], ["Al", 0.0667, 0.1205, 0.5952], ["O", 0.4842, 0.8566, 0.5856], ["O", 0.1676, 0.214, 0.5431], ["Al", 0.496, 0.5798, 0.2595], ["O", 0.5857, 0.0931, 0.5431], ["O", 0.4806, 0.3297, 0.4669], ["O", 0.8408, 0.3232, 0.3656], ["O", 0.5712, 0.7641, 0.8152], ["Al", 0.8429, 0.5428, 0.5562], ["O", 0.4701, 0.4476, 0.2148], ["O", 0.2937, 0.8187, 0.3952], ["O", 0.6993, 0.5036, 0.5093], ["Al", 0.5625, 0.6105, 0.7082], ["Al", 0.7233, 0.9869, 0.3873], ["O", 0.1869, 0.4969, 0.5278], ["O", 0.1685, 0.0679, 0.6239], ["O", 0.9132, 0.5001, 0.4606], ["Si", 0.1608, 0.5985, 0.5635], ["Si", 0.23, 0.9699, 0.6215], ["O", 0.6417, 0.9303, 0.2447], ["O", 0.3426, 0.9972, 0.5784], ["O", 0.2744, 0.3894, 0.4714], ["O", 0.964, 0.2936, 0.4768], ["Al", 0.4749, 0.86, 0.258], ["O", 0.5176, 0.1027, 0.726], ["Al", 0.9613, 0.7179, 0.6491], ["Si", 0.1379, 0.4444, 0.7583], ["Al", 0.7343, 0.8217, 0.7961], ["O", 0.5733, 0.6405, 0.4273], ["Al", 0.9065, 0.1471, 0.7571], ["O", 0.6848, 0.2712, 0.4758], ["O", 0.0102, 0.2242, 0.6271], ["O", 0.5645, 0.2441, 0.3252], ["O", 0.7364, 0.7811, 0.4931], ["O", 0.7914, 0.0097, 0.7974], ["Al", 0.1375, 0.0917, 0.495], ["Al", 0.6585, 0.2665, 0.3765], ["O", 0.0914, 0.5551, 0.7607], ["O", 0.0954, 0.9414, 0.5246], ["O", 0.9242, 0.8875, 0.7715], ["Al", 0.3333, 0.2952, 0.4368], ["Al", 0.0023, 0.8701, 0.823], ["Al", 0.1776, 0.656, 0.3681], ["O", 0.5389, 0.8588, 0.3823], ["O", 0.2342, 0.1265, 0.4453], ["O", 0.3976, 0.1719, 0.2527], ["O", 0.2566, 0.7567, 0.5413], ["O", 0.0115, 0.63, 0.3805], ["O", 0.3267, 0.7544, 0.8456], ["O", 0.1176, 0.4967, 0.407], ["O", 0.4954, 0.6672, 0.6575], ["O", 0.5799, 0.5078, 0.657], ["O", 0.4615, 0.8721, 0.6903], ["Al", 0.5352, 0.8363, 0.6437], ["O", 0.7162, 0.1729, 0.6376], ["Al", 0.3765, 0.4199, 0.7995], ["Si", 0.3957, 0.9548, 0.7119], ["O", 0.4294, 0.9359, 0.4894], ["Al", 0.2834, 0.397, 0.5402], ["O", 0.0129, 0.7193, 0.7069], ["Al", 0.9047, 0.1303, 0.4543], ["O", 0.1806, 0.239, 0.2336], ["O", 0.962, 0.0302, 0.4811], ["Al", 0.24, 0.6308, 0.2546], ["Si", 0.2855, 0.4246, 0.3423], ["O", 0.2953, 0.9693, 0.6731], ["Al", 0.0879, 0.3027, 0.2589], ["O", 0.7215, 0.0508, 0.4513], ["Al", 0.0871, 0.7839, 0.5384], ["O", 0.1254, 0.3521, 0.322], ["O", 0.9123, 0.2103, 0.2717], ["O", 0.7026, 0.3762, 0.6953], ["O", 0.8454, 0.7057, 0.4305], ["O", 0.1396, 0.4667, 0.2273], ["O", 0.1038, 0.8131, 0.6081], ["O", 0.3279, 0.1977, 0.9017], ["Al", 0.1064, 0.711, 0.7534], ["O", 0.0338, 0.2958, 0.781], ["O", 0.2891, 0.8567, 0.7553], ["O", 0.7299, 0.0785, 0.3324], ["Si", 0.4362, 0.9415, 0.5533], ["O", 0.3742, 0.4312, 0.2923], ["Si", 0.5101, 0.1465, 0.2793], ["Al", 0.5921, 0.0858, 0.4715], ["O", 0.3121, 0.7994, 0.2252], ["Al", 0.8611, 0.3532, 0.4963], ["Al", 0.6732, 0.2303, 0.5849], ["O", 0.8175, 0.3672, 0.5559], ["O", 0.1523, 0.5462, 0.6179], ["Si", 0.7343, 0.7505, 0.432], ["O", 0.663, 0.6793, 0.2698], ["O", 0.6024, 0.3277, 0.6045], ["Al", 0.9087, 0.2214, 0.3406], ["Al", 0.8717, 0.8826, 0.7123], ["O", 0.021, 0.5975, 0.5502], ["Al", 0.4031, 0.663, 0.8285], ["Al", 0.6736, 0.2116, 0.6995], ["O", 0.8231, 0.5597, 0.6225], ["O", 0.8791, 0.8147, 0.6553], ["Al", 0.1998, 0.488, 0.4616], ["O", 0.3367, 0.6642, 0.4542], ["Al", 0.2864, 0.7898, 0.4649], ["O", 0.3381, 0.0308, 0.8381], ["Al", 0.4503, 0.9477, 0.37], ["Al", 0.485, 0.551, 0.6107], ["O", 0.8062, 0.1868, 0.719], ["O", 0.9094, 0.97, 0.5748], ["Si", 0.6368, 0.3879, 0.4637], ["O", 0.9188, 0.0546, 0.7052], ["O", 0.1202, 0.7647, 0.4715], ["O", 0.4478, 0.9766, 0.3025], ["O", 0.3465, 0.581, 0.3601], ["O", 0.6864, 0.414, 0.4071], ["Al", 0.4582, 0.6883, 0.4064], ["O", 0.1728, 0.6471, 0.3061], ["Si", 0.269, 0.1239, 0.8475], ["O", 0.2993, 0.422, 0.608], ["H", 0.1436, 0.4628, 0.1914], ["H", 0.6971, 0.7753, 0.2696], ["H", 0.2657, 0.85, 0.2279], ["H", 0.5339, 0.4592, 0.1892], ["H", 0.7842, 0.7439, 0.8774], ["H", 0.389, 0.1717, 0.9154], ["H", 0.7116, 0.0124, 0.807], ["H", 0.378, 0.468, 0.8862]]}, "structure_after_r2scan": {"lattice_angstrom": [[11.424, 0.0, 0.0], [-5.712, 9.894, 0.0], [0.0, 0.0, 27.245]], "sites_fractional": [["W", 0.1689, 0.7022, 0.0483], ["Se", 0.8354, 0.3674, 0.9875], ["Se", 0.8363, 0.3675, 0.1105], ["W", 0.3345, 0.0345, 0.0484], ["Se", 0.0015, 0.701, 0.9873], ["Se", 0.0027, 0.701, 0.1102], ["W", 0.1678, 0.1998, 0.0482], ["Se", 0.8353, 0.8675, 0.9876], ["Se", 0.8351, 0.8677, 0.1104], ["W", 0.3366, 0.5348, 0.0484], ["Se", 0.0012, 0.2003, 0.9871], ["Se", 0.0021, 0.2007, 0.1101], ["W", 0.502, 0.8678, 0.0486], ["Se", 0.169, 0.5344, 0.9872], ["Se", 0.1696, 0.535, 0.109], ["W", 0.5015, 0.3676, 0.0486], ["Se", 0.1667, 0.0324, 0.9872], ["Se", 0.1686, 0.0345, 0.1102], ["W", 0.6684, 0.7015, 0.049], ["Se", 0.3351, 0.3678, 0.9872], ["Se", 0.3334, 0.3662, 0.1093], ["W", 0.8351, 0.0341, 0.0489], ["Se", 0.5026, 0.7015, 0.9871], ["Se", 0.5018, 0.7013, 0.1103], ["W", 0.6701, 0.2011, 0.0493], ["Se", 0.3356, 0.8684, 0.9867], ["Se", 0.3355, 0.8691, 0.1092], ["W", 0.836, 0.5339, 0.049], ["Se", 0.5044, 0.2012, 0.9885], ["Se", 0.5016, 0.2008, 0.1102], ["W", 0.0016, 0.8672, 0.0491], ["Se", 0.6691, 0.5347, 0.9877], ["Se", 0.6686, 0.5342, 0.1099], ["W", 0.0016, 0.3669, 0.0485], ["Se", 0.669, 0.0346, 0.9875], ["Se", 0.6685, 0.0337, 0.1104], ["O", 0.7008, 0.7551, 0.7323], ["O", 0.4228, 0.5115, 0.8586], ["O", 0.2779, 0.501, 0.7918], ["Al", 0.9094, 0.8711, 0.5204], ["O", 0.9171, 0.1272, 0.3911], ["Al", 0.9512, 0.4504, 0.403], ["O", 0.8245, 0.775, 0.8478], ["O", 0.716, 0.9292, 0.6434], ["O", 0.3151, 0.3382, 0.38], ["O", 0.1048, 0.0133, 0.8537], ["Al", 0.6355, 0.6126, 0.5268], ["O", 0.0911, 0.7756, 0.8135], ["O", 0.7748, 0.8631, 0.3957], ["O", 0.4116, 0.6721, 0.2564], ["Al", 0.7292, 0.0867, 0.2668], ["O", 0.3022, 0.2397, 0.8104], ["O", 0.6622, 0.6874, 0.5859], ["Al", 0.2776, 0.8564, 0.8233], ["O", 0.4659, 0.5054, 0.5454], ["O", 0.8994, 0.7114, 0.5404], ["O", 0.5439, 0.0906, 0.4058], ["Al", 0.3446, 0.2878, 0.2492], ["Al", 0.7821, 0.8385, 0.6134], ["Al", 0.1526, 0.394, 0.643], ["Si", 0.6714, 0.4293, 0.6487], ["Al", 0.9713, 0.6632, 0.4374], ["O", 0.1666, 0.4082, 0.7049], ["O", 0.4897, 0.489, 0.7548], ["Al", 0.8345, 0.1109, 0.662], ["O", 0.6311, 0.1566, 0.2456], ["Al", 0.0638, 0.1128, 0.5958], ["O", 0.4841, 0.8463, 0.5853], ["O", 0.1644, 0.206, 0.5437], ["Al", 0.4936, 0.5747, 0.2608], ["O", 0.5814, 0.0826, 0.5437], ["O", 0.4767, 0.3203, 0.4686], ["O", 0.839, 0.3144, 0.3674], ["O", 0.5694, 0.7539, 0.8167], ["Al", 0.8426, 0.5347, 0.5574], ["O", 0.4702, 0.4426, 0.2168], ["O", 0.2935, 0.8102, 0.3938], ["O", 0.6977, 0.4938, 0.5106], ["Al", 0.5616, 0.6035, 0.7095], ["Al", 0.7223, 0.9788, 0.3874], ["O", 0.1898, 0.4942, 0.5292], ["O", 0.1667, 0.0618, 0.6241], ["O", 0.9115, 0.4903, 0.4614], ["Si", 0.1615, 0.5937, 0.5654], ["Si", 0.2275, 0.9631, 0.6227], ["O", 0.6395, 0.9257, 0.2429], ["O", 0.3423, 0.9907, 0.5804], ["O", 0.2767, 0.3853, 0.4737], ["O", 0.9571, 0.2806, 0.4787], ["Al", 0.4729, 0.8546, 0.2563], ["O", 0.5149, 0.0928, 0.727], ["Al", 0.9593, 0.7106, 0.6504], ["Si", 0.1339, 0.4358, 0.7599], ["Al", 0.733, 0.8135, 0.7976], ["O", 0.5714, 0.632, 0.425], ["Al", 0.9035, 0.139, 0.7583], ["O", 0.6818, 0.2615, 0.4766], ["O", 0.0072, 0.2163, 0.6276], ["O", 0.5642, 0.2367, 0.3262], ["O", 0.734, 0.7686, 0.4928], ["O", 0.7891, 0.0012, 0.7987], ["Al", 0.1344, 0.084, 0.4953], ["Al", 0.6568, 0.2589, 0.3778], ["O", 0.0879, 0.547, 0.7629], ["O", 0.0945, 0.9331, 0.5242], ["O", 0.9237, 0.8809, 0.7728], ["Al", 0.332, 0.2907, 0.438], ["Al", 0.0006, 0.8626, 0.8245], ["Al", 0.1828, 0.6421, 0.367], ["O", 0.5383, 0.852, 0.3812], ["O", 0.2282, 0.1223, 0.4447], ["O", 0.3971, 0.1684, 0.2539], ["O", 0.2558, 0.7539, 0.5443], ["O", 0.0164, 0.618, 0.3817], ["O", 0.3257, 0.7466, 0.8466], ["O", 0.1191, 0.4835, 0.409], ["O", 0.494, 0.6594, 0.6589], ["O", 0.5798, 0.5012, 0.6582], ["O", 0.453, 0.862, 0.6889], ["Al", 0.5326, 0.828, 0.6441], ["O", 0.7123, 0.1634, 0.6385], ["Al", 0.3732, 0.4108, 0.7999], ["Si", 0.391, 0.9461, 0.7126], ["O", 0.4248, 0.9272, 0.4897], ["Al", 0.2831, 0.3889, 0.542], ["O", 0.0107, 0.7096, 0.7079], ["Al", 0.8998, 0.1193, 0.455], ["O", 0.1789, 0.2324, 0.2349], ["O", 0.9581, 0.02, 0.4817], ["Al", 0.2378, 0.6255, 0.2526], ["Si", 0.2805, 0.4209, 0.3431], ["O", 0.2896, 0.9629, 0.6751], ["Al", 0.085, 0.2959, 0.2592], ["O", 0.7166, 0.0383, 0.4517], ["Al", 0.0861, 0.7763, 0.5391], ["O", 0.1206, 0.3447, 0.3229], ["O", 0.91, 0.2031, 0.272], ["O", 0.7012, 0.3682, 0.6962], ["O", 0.8442, 0.6951, 0.4294], ["O", 0.1381, 0.459, 0.2266], ["O", 0.1007, 0.8063, 0.6091], ["O", 0.3271, 0.1929, 0.9017], ["Al", 0.1038, 0.7029, 0.755], ["O", 0.0292, 0.2877, 0.7831], ["O", 0.2861, 0.8477, 0.7563], ["O", 0.728, 0.0697, 0.3322], ["Si", 0.429, 0.9278, 0.554], ["O", 0.3689, 0.4276, 0.2933], ["Si", 0.5096, 0.1415, 0.2797], ["Al", 0.589, 0.0756, 0.4726], ["O", 0.31, 0.7935, 0.2234], ["Al", 0.8578, 0.3437, 0.4977], ["Al", 0.6681, 0.2201, 0.5857], ["O", 0.8139, 0.3587, 0.5571], ["O", 0.1517, 0.5393, 0.6195], ["Si", 0.7328, 0.74, 0.4314], ["O", 0.6589, 0.6707, 0.2743], ["O", 0.5991, 0.3189, 0.6057], ["Al", 0.9058, 0.2127, 0.3409], ["Al", 0.8707, 0.8761, 0.7138], ["O", 0.0208, 0.5899, 0.5512], ["Al", 0.4006, 0.6536, 0.8295], ["Al", 0.6706, 0.2028, 0.7005], ["O", 0.8212, 0.5522, 0.6234], ["O", 0.8775, 0.8074, 0.6568], ["Al", 0.2056, 0.4858, 0.4635], ["O", 0.3386, 0.6611, 0.4542], ["Al", 0.2856, 0.7855, 0.4622], ["O", 0.3361, 0.0239, 0.8384], ["Al", 0.4503, 0.9412, 0.369], ["Al", 0.484, 0.5431, 0.6121], ["O", 0.8035, 0.1788, 0.7201], ["O", 0.9077, 0.9605, 0.5756], ["Si", 0.6329, 0.3774, 0.4651], ["O", 0.917, 0.0476, 0.7063], ["O", 0.1193, 0.7546, 0.4718], ["O", 0.4473, 0.9705, 0.3018], ["O", 0.3379, 0.5794, 0.36], ["O", 0.6807, 0.4044, 0.4085], ["Al", 0.4584, 0.6836, 0.4059], ["O", 0.1697, 0.635, 0.3049], ["Si", 0.2661, 0.1161, 0.8479], ["O", 0.2975, 0.4142, 0.6095], ["H", 0.1425, 0.4533, 0.191], ["H", 0.699, 0.7674, 0.2737], ["H", 0.2638, 0.8446, 0.2236], ["H", 0.5354, 0.4529, 0.1922], ["H", 0.783, 0.7349, 0.8785], ["H", 0.4123, 0.1976, 0.908], ["H", 0.7105, 0.0051, 0.8095], ["H", 0.3785, 0.4573, 0.8871]]}, "definitions": "The barrier for holes is the channel's valence edge less the insulator's, and that for electrons is the insulator's conduction edge less the channel's. By our own rule, the glass's valence edge passes over one filled level for every 20 anions, which in oxides usually puts it 0.2 to 0.7 eV under the highest, and with nitrogen can put it further. Its conduction edge passes over up to as many empty levels that are spread over fewer than ten atoms.", "run_times": ["r²SCAN and HSE06 on the channel in our DFT code, 2 runs (3 to 12 atoms): 24 to 45 s each on 16 vCPUs (AMD EPYC, Intel Xeon).", "melt, quench and vibrations of the glass with PET-MAD, 6 runs (117 atoms): 1,820 to 1,961 s each on 4 vCPUs (AMD EPYC).", "r²SCAN relaxation of the glass in our DFT code, 6 runs (117 atoms): 81 to 266 s each on 16 vCPUs (AMD EPYC).", "levels of the glass in our DFT code, once with HSE06 and twice with dielectric-dependent PBE0, 6 runs (117 atoms): 115 to 319 s each on 16 vCPUs (AMD EPYC).", "melt and quench of the film with PET-MAD, 16 runs (155 atoms): 1,679 to 3,395 s each on 4 vCPUs (AMD EPYC, Intel Xeon).", "relaxation of the sheet on the film with PET-MAD and D3, 16 runs (191 atoms): 512 to 1,064 s each on 4 vCPUs (AMD EPYC).", "r²SCAN+rVV10 relaxation of the stack in our DFT code, 16 runs (191 atoms): 76 to 175 s each on 16 vCPUs (AMD EPYC, Intel Xeon)."]}